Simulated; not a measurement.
{"formula": "SnO2", "space_group": "P4_2/mnm", "property": "relaxed structure and ground state", "method": {"name": "r²SCAN+rVV10", "program": "dft", "spin_orbit_shift_from": {"band gap": "r²SCAN+rVV10+SOC", "formation energy": "r²SCAN+rVV10+SOC"}, "in_general": "The crystal is relaxed with density functional theory in a plane-wave PAW code, using r²SCAN+rVV10, with spin. That is r²SCAN, a meta-GGA functional, with the nonlocal rVV10 term for dispersion forces. DFT starts from a learned potential's guess (PET-MAD or PET-OMat) where that lies near the starting structure, and from the starting structure too where the guess goes far. A few collinear magnetic orders are tried wherever a moment survives, and the relaxation keeps the starting symmetry unless such an order lowers it. All this is at 0 K, for perfectly ordered crystals, without zero-point energy, spin–orbit coupling or a Hubbard U."}, "structure": {"cell": {"a": 4.745, "c": 3.199}, "sites": [["Sn", "2a", 0, 0, 0], ["O", "4f", 0.3058, 0.3058, 0]], "relaxed_in": "r²SCAN+rVV10", "starting_structure": "a measured one from the Crystallography Open Database", "before_relaxation": {"space_group": "P4_2/mnm", "cell": {"a": 4.737, "c": 3.186}, "sites": [["Sn", "2a", 0, 0, 0], ["O", "4f", 0.3056, 0.3056, 0]]}}, "values": {"volume_Å3_per_atom": 12.0, "density_g_per_cm3": 6.95, "formation_energy_eV_per_atom": -1.953, "cohesive_energy_eV_per_atom": 5.01, "band_gap_eV": 1.81, "least_direct_gap_eV": 1.81, "formation_energy_with_spin_orbit_eV_per_atom": -1.945, "band_gap_with_spin_orbit_eV": 1.82, "magnetic_order": "none"}, "measured": ["Measured at an unlisted temperature: a = 4.737 Å and c = 3.186 Å (Bolzan et al., Acta Crystallographica B, 1997; COD 2101853). The relaxed volume is 0.8% larger. In the measured cell, the relaxed fractional coordinates put every atom within 0.01 Å of its measured place."], "notes_on_the_results": {"notes": ["Relaxed SnO₂: space group P4_2/mnm, 6 atoms in the primitive cell, 12.00 Å³ per atom, 6.95 g/cm³", "Neighbours: Sn has 6 O (2 at 2.05 and 4 at 2.06 Å) [SnO₆ octahedron, angles 78 to 102°]. O has 3 Sn (1 at 2.05 and 2 at 2.06 Å). The shortest Sn–Sn distance is 3.20 Å.", "Formation energy: −1.953 eV per atom, from grey Sn (space group Fd-3m) and O₂ molecules.", "Magnetism: no moments survive from a start with parallel spins.", "Band gap (r²SCAN+rVV10): 1.81 eV, direct, at Γ.", "Band gap in r²SCAN+rVV10, with spin–orbit coupling: 1.82 eV, against 1.81 eV without it. With it the gap is direct, or nearly so.", "In r²SCAN+rVV10 the coupling raises the formation energy by 0.008 eV per atom, to −1.945."]}, "run_times": {"this_calculation": ["r²SCAN+rVV10 single point, 3 runs (6 atoms): from 2 s (72 k-points) to 9 s (175 k-points, spin-polarised) on 4 vCPUs (Intel Xeon), summing to 16 s.", "r²SCAN+rVV10 relaxation (6 atoms, 175 k-points, 6 steps): 13 s on 4 vCPUs (Intel Xeon).", "r²SCAN+rVV10 single point with band energies, 2 runs (6 atoms, 175 k-points): 3 s (bands at 3 k-points) and 5 s (bands at 93 k-points) on 4 vCPUs (Intel Xeon).", "r²SCAN+rVV10+SOC single point with band energies (6 atoms, 72 k-points, bands at 9 k-points): 13 s on 4 vCPUs (Intel Xeon).", "Together these used 3.3 vCPU-minutes."]}}